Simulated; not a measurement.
{"material": "V(110) on LiTaO₃(11−20) (lithium niobate structure)", "family": "metal films on oxides and halides", "design": {"metal": "V(110)", "substrate": "LiTaO3(11-20)"}, "interface": "V(110) on LiTaO₃(11−20) (lithium niobate structure)", "metal_structure": "bcc", "model": "A clean film on a clean face, at 0 K. It is strained to a common cell with at least six of its atoms to a layer, and never to a smaller one or a multiple of that, even where the two lattices match, so it usually meets the face at many different sites. The work of adhesion is the work to part them, or twice the metal's surface energy if that is less. The contact angle follows from it by the Young–Dupré equation.", "method": "r²SCAN+rVV10 with PAW, in the DFT code. The learned potential PET-MAD searched for the face's reconstruction and the film's placing, and DFT relaxed the lowest that it found, with the ceramic's lower half held and the film's outer layers rigid. There is no dipole correction. The search had left different reconstructions on the slab's top and its underside, and the film was laid on each. The first is the top's, and the second is the underside's, copied to the top. The work is counted from the more stable interface, which is the first, to the lower of the two bare slabs and of the two free films. The structures, the distances and the work before the sides relax are that interface's. The ceramic's surface energy is that of a slab with the lower of those two reconstructions on both sides, by r²SCAN+rVV10, with its own PAW datasets and a smooth cutoff centred on 540 eV. Each material's crystal, the ceramic's surface energy and the metal's were calculated once beforehand, and aren't among this design's timed runs. The crystals are from the DFT code, and a surface energy whose method isn't given above is from the DFT code.", "check_against_measurements": {"summary": "The work of adhesion was compared with published wetting, mostly read at second hand (Harding 1970, Ogino 1973, Li 1992, Gladkikh 2015, and others). Nearly all is of liquid drops, whose works were divided by 0.78, the median ratio of the liquids' measured tensions to the calculated surface energies. On 46 pairs, changes were 0.73 J/m² off, against 0.84 for predicting none, but changes of substrate alone were no better than predicting none, and Fe, Co and Ni on silica came out about 1 J/m² too low. So the least change is supported only for a change of metal. A single contact angle, fitted to all pairs, does better, at 0.60. Pairs that reacted in the laboratory were left out, though some are allowed here, such as Ti on MgO. The angle was not scored, and the height and the barrier are unchecked. Three pairs that were found later, on Y₂O₃ and BaTiO₃, were missed by 0.4 to 0.6 J/m², and leave those figures nearly as they are. Only 16 of the listed crystals were compared, so the rest are unchecked, as are films of Sb, Bi and compounds.", "properties": {"work of adhesion": {"bar": "missed, with an error in a change of 0.73 J/m² where at most 0.45 was allowed, and 73% of signs right where 80% were needed", "least_change_taken_as_resolved": "0.8 J/m²"}}, "failed": {"a work of adhesion's change between two substrates": "an error in a change of 0.68 J/m², against a bar of 0.45 and 0.60 for predicting no change"}}, "warnings": ["There is no Hubbard U, and no spin unless the metal is a magnet, so electrons that pass to the oxide's cations are poorly described.", "The pair was screened for reactions by a potential with no spin, which can miss this metal's."], "caution": "Some of these results are doubtful; see the notes after them.", "work_of_adhesion_J_per_m2": 2.56, "work_to_part_J_per_m2": 2.56, "work_to_part_before_sides_relax_J_per_m2": 4.97, "work_to_part_by_PET_MAD_J_per_m2": null, "given_back_as_sides_relax_J_per_m2": null, "contact_angle_degrees": 97, "metal_surface_energy_J_per_m2": 2.92, "ceramic_surface_energy_mean_of_both_faces_J_per_m2": 1.48, "first_layer_above_highest_ceramic_atom_angstrom": 1.28, "first_layer_to_nearest_ceramic_atom": {"V–O": {"least_angstrom": 1.97, "mean_angstrom": 2.08, "film_atoms": 13, "film_atoms_near_the_least": 13, "near_means_within_angstrom": 0.35}, "V–Li": {"least_angstrom": 2.7, "mean_angstrom": 3.19, "film_atoms": 13, "film_atoms_near_the_least": 5, "near_means_within_angstrom": 0.35}, "V–Ta": {"least_angstrom": 2.61, "mean_angstrom": 3.04, "film_atoms": 13, "film_atoms_near_the_least": 5, "near_means_within_angstrom": 0.35}}, "in_the_top_angstrom_of_a_cell_of_the_bare_face": "3 O, 2 Li and 1 Ta, for the reconstruction under the film", "area_angstrom2": 81.3, "film_principal_strains": [0.0276, -0.0281], "angle_as_laid_between_film_shortest_in_plane_bond_and_face_shortest_repeat_degrees": 41.5, "k_mesh": [3, 3, 1], "electron_barrier_with_HSE06_edges_eV": 1.02, "ceramic_HSE06_gap_on_its_mesh_eV": 5.5, "barrier_range_over_the_middle_atoms_eV": 0.75, "barrier_definition": "The bulk's HSE06 conduction edge, lined up on the electrostatic potential at the slab's middle atoms, less the slab's r²SCAN+rVV10 Fermi level. The range is the span of those atoms' line-ups. That span is between single sites of a thin, relaxed slab, and isn't the mean's error. In 173 test designs the innermost atoms alone moved the mean by at most about 0.25 eV.", "crystals": ["LiTaO₃ is indexed in R3c, with a = 5.116 Å, c = 13.763 Å, as DFT relaxed it. It started from the Crystallography Open Database's entry 2101846, which PET-MAD relaxed first."], "structure_relaxed_by_PET_MAD": {"cell_angstrom": [[-6.998, 5.435, 0.0], [-7.961, -5.435, 0.0], [0.0, 0.0, 29.344]], "elements": ["O", "O", "O", "O", "O", "O", "Li", "Li", "Li", "Li", "Ta", "Ta", "Ta", "Ta", "O", "O", "O", "O", "O", "O", "O", "O", "O", "O", "O", "O", "Li", "Li", "Li", "Li", "Ta", "Ta", "Ta", "Ta", "O", "O", "O", "O", "O", "O", "O", "O", "O", "O", "O", "O", "Li", "Li", "Li", "Li", "Ta", "Ta", "Ta", "Ta", "O", "O", "O", "O", "O", "O", "O", "O", "O", "O", "O", "O", "Li", "Li", "Li", "Li", "Ta", "Ta", "Ta", "Ta", "O", "O", "O", "O", "O", "O", "V", "V", "V", "V", "V", "V", "V", "V", "V", "V", "V", "V", "V", "V", "V", "V", "V", "V", "V", "V", "V", "V", "V", "V", "V", "V", "V", "V", "V", "V", "V", "V", "V", "V", "V", "V", "V", "V", "V", "V", "V", "V", "V", "V", "V", "V", "V", "V", "V", "V", "V", "V"], "positions_angstrom": [[-5.466, 0.146, 5.868], [-12.945, 0.146, 5.868], [-8.052, -0.55, 6.548], [-7.571, 4.885, 6.548], [-7.205, 2.365, 6.185], [-7.687, -3.07, 6.185], [-6.702, -1.518, 5.5], [-6.221, 3.917, 5.5], [-11.514, -0.266, 7.16], [-4.035, -0.266, 7.16], [-8.926, -2.094, 7.436], [-8.445, 3.341, 7.436], [-6.665, 0.72, 7.097], [-7.146, -4.715, 7.097], [-10.702, -1.953, 7.128], [-3.223, -1.953, 7.128], [-13.277, -0.723, 8.332], [-5.798, -0.723, 8.332], [-8.872, -3.904, 8.319], [-8.391, 1.531, 8.319], [-8.604, -1.261, 9.078], [-8.123, 4.174, 9.078], [-5.748, 1.802, 8.541], [-6.229, -3.633, 8.541], [-3.409, 0.478, 9.152], [-10.888, 0.478, 9.152], [-4.297, 3.025, 8.436], [-4.778, -2.41, 8.436], [-7.641, -2.754, 9.97], [-7.16, 2.681, 9.97], [-5.335, 0.293, 9.916], [-12.814, 0.293, 9.916], [-1.669, 0.529, 9.919], [-9.148, 0.529, 9.919], [-7.137, 0.518, 10.551], [-7.619, -4.917, 10.551], [-9.756, -3.256, 10.812], [-9.275, 2.178, 10.812], [-12.396, -1.299, 10.891], [-4.894, -1.288, 10.898], [-4.704, 1.421, 11.482], [-12.187, 1.441, 11.474], [-9.51, -0.508, 11.545], [-2.046, -0.487, 11.561], [-6.903, 3.187, 11.837], [-7.37, -2.229, 11.84], [-7.467, 0.047, 12.454], [-7.041, 5.519, 12.478], [-11.184, -0.022, 12.416], [-3.728, -0.001, 12.45], [-9.302, -2.322, 12.454], [-8.839, 3.166, 12.439], [-5.071, 3.053, 12.392], [-5.539, -2.351, 12.396], [-11.119, -2.186, 13.061], [-3.642, -2.183, 13.091], [-13.366, -0.617, 13.46], [-5.85, -0.636, 13.555], [-8.84, -3.833, 13.621], [-8.374, 1.612, 13.587], [-8.652, -1.17, 13.981], [-8.204, 4.252, 14.018], [-5.462, 2.201, 14.156], [-5.916, -3.281, 14.141], [-3.406, 0.522, 14.306], [-10.904, 0.424, 14.3], [-11.348, -2.538, 14.866], [-11.117, 2.826, 14.875], [-7.511, -2.416, 14.801], [-7.201, 2.805, 14.825], [-5.221, 0.485, 15.067], [-12.794, 0.401, 14.97], [-1.644, 0.344, 15.115], [-9.099, 0.385, 14.988], [-7.128, 0.859, 15.925], [-7.673, -5.351, 15.973], [-9.743, -3.244, 16.196], [-9.881, 1.935, 16.109], [-11.962, -1.049, 16.119], [-5.086, -1.323, 16.209], [-22.676, 4.348, 17.497], [-21.094, 2.003, 17.508], [-19.507, -0.025, 17.646], [-24.919, 3.389, 17.412], [-23.464, 1.333, 17.485], [-21.963, -0.752, 17.305], [-20.48, -2.836, 17.443], [-25.862, 0.48, 17.379], [-24.29, -1.667, 17.393], [-22.796, -3.766, 17.347], [-28.272, -0.401, 17.509], [-18.848, 2.997, 17.504], [-17.284, 0.95, 17.666], [-15.244, 0.287, 19.569], [-20.72, 3.619, 19.576], [-19.186, 1.539, 19.665], [-17.604, -0.62, 19.652], [-23.075, 2.741, 19.557], [-21.554, 0.644, 19.555], [-20.021, -1.46, 19.576], [-25.452, 1.928, 19.546], [-23.922, -0.168, 19.532], [-22.377, -2.25, 19.528], [-27.827, 1.101, 19.554], [-26.293, -0.993, 19.56], [-24.734, -3.043, 19.589], [-22.669, 4.228, 21.74], [-21.128, 2.137, 21.74], [-19.588, 0.047, 21.74], [-25.044, 3.392, 21.74], [-23.504, 1.301, 21.74], [-21.963, -0.789, 21.74], [-20.422, -2.88, 21.74], [-25.879, 0.465, 21.74], [-24.338, -1.625, 21.74], [-22.797, -3.716, 21.74], [-28.254, -0.371, 21.74], [-18.753, 2.973, 21.74], [-17.212, 0.883, 21.74], [-15.254, 0.256, 23.844], [-20.711, 3.6, 23.844], [-19.17, 1.51, 23.844], [-17.629, -0.58, 23.844], [-23.086, 2.764, 23.844], [-21.546, 0.674, 23.844], [-20.005, -1.416, 23.844], [-25.462, 1.928, 23.844], [-23.921, -0.162, 23.844], [-22.38, -2.252, 23.844], [-27.837, 1.092, 23.844], [-26.296, -0.998, 23.844], [-24.756, -3.089, 23.844]]}, "structure_relaxed_by_DFT": {"cell_angstrom": [[-6.998, 5.435, 0.0], [-7.961, -5.435, 0.0], [0.0, 0.0, 29.344]], "elements": ["O", "O", "O", "O", "O", "O", "Li", "Li", "Li", "Li", "Ta", "Ta", "Ta", "Ta", "O", "O", "O", "O", "O", "O", "O", "O", "O", "O", "O", "O", "Li", "Li", "Li", "Li", "Ta", "Ta", "Ta", "Ta", "O", "O", "O", "O", "O", "O", "O", "O", "O", "O", "O", "O", "Li", "Li", "Li", "Li", "Ta", "Ta", "Ta", "Ta", "O", "O", "O", "O", "O", "O", "O", "O", "O", "O", "O", "O", "Li", "Li", "Li", "Li", "Ta", "Ta", "Ta", "Ta", "O", "O", "O", "O", "O", "O", "V", "V", "V", "V", "V", "V", "V", "V", "V", "V", "V", "V", "V", "V", "V", "V", "V", "V", "V", "V", "V", "V", "V", "V", "V", "V", "V", "V", "V", "V", "V", "V", "V", "V", "V", "V", "V", "V", "V", "V", "V", "V", "V", "V", "V", "V", "V", "V", "V", "V", "V", "V"], "positions_angstrom": [[-5.466, 0.146, 5.868], [-12.945, 0.146, 5.868], [-8.052, -0.55, 6.548], [-7.571, 4.885, 6.548], [-7.205, 2.365, 6.185], [-7.687, -3.07, 6.185], [-6.702, -1.518, 5.5], [-6.221, 3.917, 5.5], [-11.514, -0.266, 7.16], [-4.035, -0.266, 7.16], [-8.926, -2.094, 7.436], [-8.445, 3.341, 7.436], [-6.665, 0.72, 7.097], [-7.146, -4.715, 7.097], [-10.702, -1.953, 7.128], [-3.223, -1.953, 7.128], [-13.277, -0.723, 8.332], [-5.798, -0.723, 8.332], [-8.872, -3.904, 8.319], [-8.391, 1.531, 8.319], [-8.604, -1.261, 9.078], [-8.123, 4.174, 9.078], [-5.748, 1.802, 8.541], [-6.229, -3.633, 8.541], [-3.409, 0.478, 9.152], [-10.888, 0.478, 9.152], [-4.297, 3.025, 8.436], [-4.778, -2.41, 8.436], [-7.641, -2.754, 9.97], [-7.16, 2.681, 9.97], [-5.335, 0.293, 9.916], [-12.814, 0.293, 9.916], [-1.669, 0.529, 9.919], [-9.148, 0.529, 9.919], [-7.137, 0.518, 10.551], [-7.619, -4.917, 10.551], [-9.756, -3.256, 10.812], [-9.275, 2.178, 10.812], [-12.393, -1.305, 10.862], [-4.887, -1.303, 10.859], [-4.685, 1.412, 11.448], [-12.197, 1.438, 11.462], [-9.505, -0.505, 11.52], [-2.054, -0.491, 11.53], [-6.894, 3.184, 11.8], [-7.371, -2.22, 11.804], [-7.48, 0.044, 12.482], [-7.076, 5.497, 12.493], [-11.163, -0.022, 12.364], [-3.735, -0.016, 12.423], [-9.294, -2.341, 12.46], [-8.821, 3.166, 12.466], [-5.075, 3.03, 12.391], [-5.55, -2.322, 12.392], [-11.117, -2.162, 13.049], [-3.642, -2.196, 13.078], [-13.389, -0.637, 13.413], [-5.811, -0.638, 13.49], [-8.824, -3.841, 13.572], [-8.356, 1.599, 13.569], [-8.618, -1.17, 13.942], [-8.184, 4.246, 13.975], [-5.478, 2.176, 14.097], [-5.951, -3.278, 14.122], [-3.384, 0.57, 14.195], [-10.891, 0.438, 14.236], [-11.236, -2.56, 14.866], [-11.114, 2.777, 14.844], [-7.64, -2.529, 14.801], [-7.203, 2.796, 14.825], [-5.131, 0.466, 15.057], [-12.739, 0.378, 14.862], [-1.672, 0.337, 15.153], [-9.051, 0.371, 14.996], [-7.14, 0.835, 15.887], [-7.632, -5.262, 15.911], [-9.654, -3.231, 16.104], [-9.877, 1.907, 16.076], [-11.921, -1.009, 16.085], [-5.115, -1.32, 16.141], [-22.646, 4.359, 17.433], [-21.1, 2.027, 17.47], [-19.489, 0.002, 17.57], [-24.873, 3.433, 17.347], [-23.461, 1.353, 17.464], [-22.005, -0.769, 17.285], [-20.478, -2.829, 17.405], [-25.861, 0.522, 17.36], [-24.289, -1.618, 17.325], [-22.779, -3.714, 17.348], [-28.245, -0.308, 17.446], [-18.912, 3.036, 17.476], [-17.296, 0.992, 17.586], [-15.242, 0.322, 19.52], [-20.707, 3.642, 19.513], [-19.164, 1.562, 19.579], [-17.612, -0.579, 19.553], [-23.087, 2.783, 19.496], [-21.539, 0.678, 19.515], [-20.021, -1.413, 19.564], [-25.445, 1.964, 19.497], [-23.937, -0.145, 19.488], [-22.378, -2.221, 19.48], [-27.81, 1.147, 19.509], [-26.296, -0.954, 19.516], [-24.731, -3.025, 19.559], [-22.667, 4.259, 21.617], [-21.126, 2.168, 21.617], [-19.586, 0.078, 21.617], [-25.043, 3.423, 21.617], [-23.502, 1.332, 21.617], [-21.961, -0.758, 21.617], [-20.42, -2.848, 21.617], [-25.877, 0.496, 21.617], [-24.336, -1.594, 21.617], [-22.796, -3.685, 21.617], [-28.253, -0.34, 21.617], [-18.751, 3.004, 21.617], [-17.21, 0.914, 21.617], [-15.252, 0.287, 23.721], [-20.709, 3.632, 23.721], [-19.168, 1.541, 23.721], [-17.628, -0.549, 23.721], [-23.085, 2.796, 23.721], [-21.544, 0.705, 23.721], [-20.003, -1.385, 23.721], [-25.46, 1.959, 23.721], [-23.919, -0.131, 23.721], [-22.378, -2.221, 23.721], [-27.835, 1.123, 23.721], [-26.295, -0.967, 23.721], [-24.754, -3.058, 23.721]]}, "notes_on_the_results": {"warnings": ["The film lies on a reconstruction that, when bare, is 0.21 J/m² above the other. The work to part assumes that the face has time to rebuild as it's bared, and would be 2.77 J/m² if it hadn't. A film that is laid cold may stay on the lower reconstruction, where it takes 2.33 J/m² to part.", "The face's reconstructions come from short searches, so the film or the bare face may prefer yet another."], "why_null": "work_to_part_by_PET_MAD_J_per_m2 and given_back_as_sides_relax_J_per_m2 weren't calculated for the slabs that give the work to part."}, "run_times": ["search of a film's placings with PET-MAD (132 atoms): 146 s on 16 vCPUs (AMD EPYC).", "r²SCAN+rVV10 relaxation of a slab, 6 runs (52 to 132 atoms): 34 to 846 s each on 16 vCPUs (AMD EPYC, Intel Xeon).", "r²SCAN+rVV10 single point of a bare slab, 2 runs (80 atoms): 49 to 50 s each on 16 vCPUs (AMD EPYC, Intel Xeon).", "r²SCAN+rVV10 single point of a bare film in the DFT code, 2 runs (52 atoms): 35 to 78 s each on 16 vCPUs (AMD EPYC, Intel Xeon).", "r²SCAN+rVV10 single point of a joined cell, 2 runs (132 atoms): 94 to 243 s each on 16 vCPUs (AMD EPYC, Intel Xeon).", "r²SCAN+rVV10 single point of a crystal (10 atoms): 14 s on 16 vCPUs (Intel Xeon).", "HSE06 single point of a crystal (10 atoms): 11 s on 16 vCPUs (AMD EPYC).", "search of a film's placings with PET-MAD (132 atoms): 196 s on 16 vCPUs (Intel Xeon).", "r²SCAN+rVV10 relaxation of a joined cell (132 atoms): 401 s on 16 vCPUs (AMD EPYC).", "r²SCAN+rVV10 relaxation of a bare slab, 3 runs (80 atoms): 438 to 1,652 s each on 16 vCPUs (Intel Xeon).", "r²SCAN+rVV10 relaxation of a bare film in the DFT code, 2 runs (52 atoms): 136 to 388 s each on 16 vCPUs (AMD EPYC)."]}